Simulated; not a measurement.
{"formula": "Sr3Ta4O12F2", "space_group": "R-3m", "property": "Raman spectrum", "method": {"name": "harmonic modes at Γ, from force constants, Born charges and Raman tensors by perturbation theory in r²SCAN, with Placzek's formula for a powder's areas at 532 nm and 300 K, off resonance", "program": "The DFT code, with our own scripts for the modes, their symmetries and their areas", "known_error": "In our tests on 40 insulators, half of 110 measured Raman lines were met within 1.4%, and nine in ten within 7%; the line of largest area was the one that is measured strongest in 8 of 10 crystals (whose spectra we took from memory), and no efficiency was set against a measured one."}, "notes": ["Strongest means of largest area. Widths aren't calculated, and a narrow line may stand taller.", "Only a few kinds of bond are examined in naming a mode's motion, so it may also stretch others.", "The values leave out spin–orbit coupling.", "The remaining notes are on the crystal's structure and ground state.", "In a wide-gap oxide of Ti, V, Nb, Ta, Mo or W, the gap in r²SCAN is typically 0 to 15% below the measured edge of absorption, by our tests."], "caution": "Some of these results are doubtful; see the notes after them.", "structure": {"cell": {"a": 7.529, "c": 18.01}, "sites": [["Sr", "9d", 0.5, 0, 0.5], ["Ta", "3b", 0, 0, 0.5], ["Ta", "9e", 0.5, 0, 0], ["O", "18h", 0.121, 0.879, 0.6892], ["O", "18h", 0.1277, 0.8723, 0.4404], ["F", "6c", 0, 0, 0.1238]], "relaxed_in": "r²SCAN", "starting_structure": "a calculated one from the Materials Project"}, "values": {"lines_allowed_by_symmetry": 12, "strongest_line_cm-1": 517, "strongest_line_percent_of_area": 34, "strongest_line_efficiency_1e-9_per_cm_per_sr": 78, "total_efficiency_1e-9_per_cm_per_sr": 230, "lines": [{"frequency_cm-1": 217, "symmetry": "A1g", "area_percent_of_strongest": 6, "kinetic_energy_and_motion": "F 99%"}, {"frequency_cm-1": 257, "symmetry": "Eg", "area_percent_of_strongest": 22, "kinetic_energy_and_motion": "O 100%"}, {"frequency_cm-1": 321, "symmetry": "Eg", "area_percent_of_strongest": 29, "kinetic_energy_and_motion": "O 100%"}, {"frequency_cm-1": 321, "symmetry": "A1g", "area_percent_of_strongest": 36, "kinetic_energy_and_motion": "O 100%"}, {"frequency_cm-1": 353, "symmetry": "Eg", "area_percent_of_strongest": 70, "kinetic_energy_and_motion": "O 100%"}, {"frequency_cm-1": 365, "symmetry": "Eg", "area_percent_of_strongest": "<1", "kinetic_energy_and_motion": "F 92%"}, {"frequency_cm-1": 456, "symmetry": "A1g", "area_percent_of_strongest": 5, "kinetic_energy_and_motion": "O 99%"}, {"frequency_cm-1": 469, "symmetry": "Eg", "area_percent_of_strongest": "<1", "kinetic_energy_and_motion": "O 93%"}, {"frequency_cm-1": 517, "symmetry": "A1g", "area_percent_of_strongest": 100, "kinetic_energy_and_motion": "O 100%"}, {"frequency_cm-1": 637, "symmetry": "Eg", "area_percent_of_strongest": 1, "kinetic_energy_and_motion": "O 100%; stretches Ta–O"}, {"frequency_cm-1": 877, "symmetry": "Eg", "area_percent_of_strongest": 15, "kinetic_energy_and_motion": "O 100%; stretches Ta–O"}, {"frequency_cm-1": 888, "symmetry": "A1g", "area_percent_of_strongest": 9, "kinetic_energy_and_motion": "O 100%; stretches Ta–O"}], "optical_modes_by_where_symmetry_allows_them": {"Raman": "5A1g + 7Eg", "infrared": "9A2u + 13Eu", "neither Raman nor infrared": "4A1u + 2A2g"}, "mean_electronic_permittivity": 4.17}, "ground_state": {"method": "r²SCAN", "program": "dft", "energy_above_hull_meV_per_atom": 23, "magnetic_order": "none"}, "notes_on_the_results": {"notes": ["The line at 353 cm⁻¹ is 70% as strong as the strongest, so the calculation's error could make them change places.", "In the vibration at 517 cm⁻¹, with the largest move of an atom taken as 0.1 Å, the first-order changes of length include +0.03 to +0.04 Å for Ta–O (1.98 to 1.99 Å long) and −0.07 Å for Sr–O (2.66 to 2.69 Å long).", "For the three strongest lines, the sites with at least 15% of the kinetic energy are: O2 (56%) and O1 (44%) in the A1g line at 517 cm⁻¹; O1 (51%) and O2 (49%) in the Eg line at 353 cm⁻¹; O1 (77%) and O2 (23%) in the A1g line at 321 cm⁻¹. An element's sites are numbered in the structure's order.", "The lowest frequency is too near zero to tell whether the crystal would distort, since for such a vibration a real one under 20 cm⁻¹ can't be told from an imaginary one.", "The polar mode at 27 cm⁻¹ is so soft that a small error in the forces would move it far.", "An imaginary mode, A1u at 20i cm⁻¹, isn't Raman-active, and so isn't among the lines.", "Its harmonic spectrum, by frozen waves, has a mode of 19i cm⁻¹ at Γ, so the crystal may distort at 0 K, and all of this is for the undistorted structure."]}, "run_times": {"this_property": ["r²SCAN DFPT Γ-point phonons, permittivity and Born charges with their ground state (21 atoms, 3×3×3 k-mesh, further k-points of its own for the field's response): 74 s on 4 vCPUs (AMD EPYC).", "r²SCAN DFPT Raman tensors and χ⁽²⁾ with their ground state (21 atoms, 3×3×3 k-mesh, 4×4×4 k-mesh for the density and further k-points of its own for the field's response): 2.1 min on 16 vCPUs (Intel Xeon).", "Together these used 39 vCPU-minutes."]}}